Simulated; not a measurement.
{"formula": "TaNiPt4", "space_group": "Cmmm", "property": "optical response and colour of a metal", "method": {"name": "r²SCAN", "program": "dft", "known_error": "In our tests on 21 metals, its reflectance near 633 nm missed the measured one by 4 percentage points in the median, but by 19 to 28 in copper, TiN and AuAl₂, and in an earlier test by 38 in VN."}, "notes": ["The spectrum is that of independent particles, without local fields or spin–orbit coupling. The free electrons' damping isn't calculated, but taken as 0.1 eV. The transitions between bands are smeared by 0.1 eV, and their lifetimes, which would smooth peaks and dips, are left out.", "A reflectance is a flat surface's at normal incidence, and the colour is that of its mirror reflection in daylight. They and ε are means over polarisations. The film is free-standing and has that mean ε, and the sunlight is AM1.5G. The sphere is far smaller than the wavelength, and a value for a range is a mean over photon energy. The dip is the lowest clear local minimum from 390 to 750 nm, and its place is only rough.", "The lowest plasmon is taken as the first energy at which ε₁ rises through zero with an ε₂ under 2, or under 5 if that zero is sharp. The strongest peak of energy loss can lie far higher. Over 8 eV ε₁ often grazes zero, so the plasmon can be many eV wide, and another zero could have counted. Its energy hasn't been tested against measurement."], "structure": {"cell": {"a": 3.883, "b": 11.737, "c": 3.901}, "sites": [["Ta", "2a", 0, 0, 0], ["Ni", "2c", 0.5, 0, 0.5], ["Pt", "4i", 0, 0.3453, 0], ["Pt", "4j", 0, 0.1607, 0.5]], "relaxed_in": "r²SCAN", "starting_structure": "a guess, made by putting other elements into another crystal's structure, and relaxing or resizing it with learned potentials"}, "values": {"unscreened_plasma_energy_of_free_electrons_eV": 4.73, "least_unscreened_plasma_energy_over_polarisations_eV": 3.31, "polarisation_of_plasmon_and_onset": "along c", "lowest_plasmon_eV": 13.59, "interband_onset_eV": null, "reflectance_percent": {"450 nm": 59, "550 nm": 58, "633 nm": 66, "650 nm": 66}, "permittivity_at_633_nm": {"ε1": -6.0, "ε2": 37}, "dip_in_reflectance": {"wavelength_nm": 520, "reflectance_percent": 57}, "interband_ε2": {"0.5 eV": 73, "0.75 eV": 34, "1 eV": 26, "1.25 eV": 30, "1.5 eV": 40, "2 eV": 34, "3 eV": 26, "5 eV": 8.5}, "plasmonic_quality_−ε1/ε2_at_633_nm": 0.16, "colour_CIELAB": {"L*": 82, "a*": 5, "b*": 0, "C*": 5}, "sunlight_absorbed_by_an_opaque_piece_percent": 37, "daylight_through_a_10_nm_film_percent": 15, "width_of_hyperbolic_range_eV": 0.0, "absorption_of_a_small_sphere_in_water_um2_per_um3": {"400 to 700 nm": 9.3, "700 to 1350 nm": 3.4}, "mean_interband_ε2_from_800_to_2500_nm": 35}, "ground_state": {"method": "r²SCAN", "program": "dft", "energy_above_hull_meV_per_atom": 0, "magnetic_order": "none"}, "notes_on_the_results": {"notes": ["The free electrons' plasma energy is 4.73 eV (5.1 along a, 3.3 along b and 5.5 along c). The plasmon is given for light polarised along c, where the crystal conducts best. That polarisation's ε₁ first rises through zero at 1.17 eV, but with an ε₂ of 27 that is too damped to count as a plasmon. The lowest zero that is sharp, or has little loss, is the plasmon at 13.59 eV.", "Up to 8 eV, the mean ε₂ of the transitions between bands has a local peak of 44 at 1.7 eV. For light polarised along c, the ε₂ of the transitions between bands is already over 1 at 0.3 eV, the lowest energy that is looked at, so no onset is given. A clear window, in which it stays under 1 just above the plasmon, is looked for only where the plasmon lies under 5 eV.", "The absorption of a small sphere of it in water has no strong, clear peak between 0.5 and 5 eV, but rises to 63 μm² per μm³ by 5 eV. The sphere's plasmon needs ε₁ near −3.5 and a small ε₂.", "From 0.82 eV to 1.17 eV, ε₁ is negative for one polarisation and positive for another, and that is the widest of several such stretches. But to count as hyperbolic it has to be larger in size than ε₂ in both, and no such range is 0.05 eV wide. Within that stretch it comes nearest at 1.00 eV, where ε is 2.1 + 32i along a, 16 + 26i along b and −17 + 26i along c."]}, "run_times": {"this_property": ["r²SCAN single point with independent-particle optics (6 atoms, 648 k-points, 324-point k-mesh for the optics, 111 bands, k·p interpolation between the k-points): 67 s on 4 vCPUs (AMD EPYC)."]}}